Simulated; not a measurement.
{"formula": "In2Sn7", "space_group": "P-31m", "property": "relaxed structure and formation energy", "method": {"name": "r²SCAN", "program": "dft", "known_error": "On alloys and other crystals with few anions or none in our tests, it missed measured formation enthalpies by 0.05 eV per atom and volumes by 1.5% on average. Its competing phases and elements may have used any of our builds. Put on one zero, their energies agreed within 0.13 meV per atom in nine of ten, but about one magnetic run in fifty ended in another state."}, "notes": ["A learned potential took the relaxation's first steps, and DFT finished it. No distortion of lower symmetry was looked for, except any that an order of spins or orbitals brings, so the crystal may be unstable against one.", "The values with spin–orbit coupling rest on a further run, with no atom moved. All the others leave it out.", "The hull is built from a list of measured and predicted phases of these elements, in the same method. Most of those were relaxed by a learned potential and then loosely by DFT, which in a few left the potential's cell as it was.", "The states at the Fermi level are averaged over about 0.1 eV.", "A label such as Sn1 counts that element's sites, in the structure's order.", "The formation energy is relative to tetragonal In and grey Sn.", "Our list of phases has no other structure of this formula, so none was compared.", "r²SCAN puts grey tin, the reference for Sn, about 0.1 eV per atom too far below white tin, the metal (against the real difference in Mehl et al., arXiv:2010.07168). So a metal's formation energy can be about 0.1 eV too high for each Sn atom, as our fit to measured intermetallics also finds, with a wide scatter. That changes its energy above the hull only where elemental Sn is a competing phase."], "structure": {"cell": {"a": 5.816, "c": 8.353}, "sites": [["In", "2c", "1/3", "2/3", 0], ["Sn", "1a", 0, 0, 0], ["Sn", "6k", 0.3314, 0, 0.3346]], "relaxed_in": "r²SCAN", "before_relaxation": {"source": "a calculated one from the Alexandria database", "space_group": "P-31m", "cell": {"a": 5.759, "c": 8.707}, "sites": [["In", "2c", "1/3", "2/3", 0], ["Sn", "1a", 0, 0, 0], ["Sn", "6k", 0.3305, 0, 0.3307]]}}, "values": {"formation_energy_eV_per_atom": 0.184, "energy_above_hull_meV_per_atom": 184, "cohesive_energy_eV_per_atom": 2.89, "band_gap_eV": 0.0, "states_at_fermi_level_per_eV_per_atom": 0.48, "unenhanced_sommerfeld_coefficient_mJ_per_K2_per_mol_of_atoms": 1.13, "density_g_per_cm3": 7.2, "volume_Å3_per_atom": 27.19, "magnetic_order": "none", "formation_energy_with_spin_orbit_eV_per_atom": 0.189, "band_gap_with_spin_orbit_eV": 0.0, "states_at_fermi_level_with_spin_orbit_per_eV_per_atom": 0.49, "dimensions_of_bonding": 3, "is_polar": false, "nearest_neighbours_Å": {"Sn–Sn": 3.34, "In–In": 3.36, "In–Sn": 3.36}, "neighbours": {"In": "3 In at 3.36 Å and 9 Sn (3 at 3.36 and 6 at 3.40 Å) [cuboctahedron]", "Sn1": "6 In at 3.36 Å and 6 Sn at 3.39 Å [cuboctahedron]", "Sn2": "10 Sn (2 at 3.34, 6 at 3.37 and 2 at 3.39 Å) and 2 In at 3.40 Å [cuboctahedron]"}, "lowest_mixture_of_other_formulas": [{"formula": "Sn", "share_of_atoms": 0.778}, {"formula": "In", "share_of_atoms": 0.222}], "energy_above_that_mixture_meV_per_atom": 184}, "notes_on_the_results": {"notes": ["The relaxed crystal is itself among the listed phases, one from Alexandria.", "No moments survive from a start with parallel spins."]}, "run_times": {"relaxation_and_ground_state": ["The learned potential PET-MAD, first guess at the structure, which DFT may not use (9 atoms): 10 s on 4 vCPUs (Intel Xeon).", "r²SCAN single point, 3 runs (9 atoms): from 10 s (180 k-points, light settings) to 15 s (180 k-points, spin-polarised, light settings) on 4 vCPUs (AMD EPYC), summing to 37 s.", "r²SCAN relaxation, 2 runs (9 atoms, 6 steps): 11 s (245 k-points) and 13 s (384 k-points) on 16 vCPUs (AMD EPYC).", "r²SCAN single point with band energies (9 atoms, 245 k-points, bands at 131 k-points): 8 s on 16 vCPUs (AMD EPYC).", "r²SCAN single point with density of states (9 atoms, 81 k-points, 648-point k-mesh for the density of states): 17 s on 4 vCPUs (AMD EPYC).", "r²SCAN+SOC single point with density of states (9 atoms, 81 k-points, 648-point k-mesh for the density of states): 22 s on 16 vCPUs (AMD EPYC).", "Together these used 19 vCPU-minutes."]}}